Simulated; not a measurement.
{"material": "amorphous Si₃₉Ti₃₁Nb₃₀ oxide", "nominal_atomic_percent": {"Nb": 9.52, "O": 68.25, "Si": 12.38, "Ti": 9.84}, "how_its_cells_were_made": "The learned potential PET-MAD-S 1.6 cooled 6 melts of about 103 atoms (starting temperature 3700 to 4300 K) at 81 to 95 K/ps, with its pressure corrected to DFT's, to 45% of their starting temperature, and then to 300 K in a few ps. VASP, in r²SCAN+rVV10 without spin, then relaxed each glass's atoms and volume at 0 K. Springs kept the hot anions from pairing. So fast a quench leaves more disorder than a real glass has, and the composition may really crystallise or unmix.", "cell": "Number 2 of 6. One cell's values scatter about the glass's.", "atoms_in_the_cell": {"Nb": 10, "O": 71, "Si": 13, "Ti": 10}, "structure": {"method": "A learned potential's quench, last relaxed in r²SCAN+rVV10 by our DFT code.", "cubic_cell_side_angstrom": 11.538, "positions_angstrom": {"Nb": [[9.73, 1.59, 6.87], [8.58, 9.77, 6.61], [1.47, 4.86, 11.42], [1.93, 9.14, 6.95], [4.27, 7.65, 8.55], [3.3, 0.89, 8.31], [1.98, 1.83, 11.31], [0.06, 4.41, 8.17], [9.41, 5.07, 5.36], [1.09, 1.98, 5.45]], "O": [[10.61, 6.45, 4.76], [3.31, 7.34, 6.75], [0.76, 8.28, 5.71], [1.39, 10.14, 10.4], [9.82, 9.0, 5.34], [8.86, 0.06, 6.12], [3.85, 4.94, 0.6], [11.23, 8.39, 3.21], [5.12, 0.27, 8.32], [4.04, 5.8, 9.44], [4.26, 4.88, 6.76], [1.13, 8.64, 1.07], [5.51, 0.08, 0.77], [0.9, 3.67, 4.48], [3.63, 3.76, 2.98], [7.95, 5.86, 6.15], [3.11, 9.68, 5.46], [6.03, 4.36, 2.07], [7.39, 10.48, 7.98], [5.23, 6.61, 5.1], [1.6, 1.02, 9.34], [2.48, 1.52, 6.64], [8.58, 4.96, 3.62], [2.57, 8.27, 3.33], [2.27, 6.78, 11.42], [6.27, 9.18, 1.18], [5.92, 6.9, 7.84], [4.3, 7.45, 1.5], [5.05, 8.94, 3.57], [7.16, 8.78, 5.87], [2.74, 5.75, 4.67], [4.09, 2.69, 8.38], [10.67, 0.7, 8.17], [8.06, 10.99, 0.37], [6.24, 6.38, 11.06], [8.78, 8.76, 10.92], [1.85, 4.53, 7.54], [10.47, 5.4, 7.16], [10.28, 10.79, 10.28], [0.74, 10.74, 2.74], [7.24, 4.23, 9.97], [10.52, 3.43, 9.43], [2.77, 10.69, 7.77], [11.18, 0.92, 5.42], [1.54, 5.73, 2.09], [8.68, 6.32, 9.73], [0.05, 1.73, 11.21], [3.74, 1.05, 10.49], [8.31, 5.39, 0.67], [2.32, 3.56, 10.22], [6.36, 1.66, 10.43], [11.18, 4.27, 0.26], [2.24, 0.65, 1.2], [10.31, 9.89, 1.24], [8.37, 2.11, 8.14], [11.53, 2.81, 7.02], [0.39, 9.94, 7.79], [9.39, 3.25, 5.72], [0.73, 5.42, 9.76], [1.9, 1.28, 3.84], [3.36, 10.79, 3.07], [1.82, 3.24, 1.02], [6.14, 10.19, 10.25], [11.31, 7.9, 10.09], [4.64, 2.49, 0.85], [4.2, 8.14, 10.38], [5.02, 9.28, 8.1], [2.24, 8.16, 8.69], [9.31, 8.65, 7.96], [6.73, 7.07, 2.62], [9.04, 2.49, 11.24]], "Si": [[3.54, 9.44, 3.94], [2.06, 0.14, 2.73], [5.96, 10.49, 8.68], [7.64, 5.59, 10.73], [0.06, 9.45, 2.06], [4.55, 3.88, 1.64], [10.99, 8.03, 4.77], [9.4, 10.17, 11.47], [5.61, 8.18, 2.25], [3.85, 6.1, 5.79], [5.1, 1.33, 11.38], [10.56, 2.98, 10.99], [6.52, 10.47, 0.26]], "Ti": [[9.56, 7.88, 9.58], [7.46, 5.44, 2.28], [7.84, 2.54, 9.85], [4.45, 6.49, 11.22], [0.22, 11.14, 9.2], [6.59, 7.07, 6.2], [1.44, 8.4, 10.44], [2.1, 4.57, 3.48], [3.47, 4.32, 8.31], [2.33, 7.37, 1.81]]}}, "density": {"method": "The volume that VASP's r²SCAN+rVV10 gave after the learned potential's quench.", "known_error": "It was 4% from the measured density (root mean square) in 45 oxide glasses and dense films.", "g_per_cm3": 3.14}, "thermal_conductivity": {"method": "Calculated by the harmonic theory of Allen and Feldman, in r²SCAN+rVV10 without spin, by our plane-wave PAW DFT code. That relaxed the cell's atoms again at its volume, to 0.003 eV/Å, and found its force constants by perturbation theory, at 500 eV and Γ. They were interpolated to 4×4×4 wavevectors, with the long-ranged forces of the Born charges. A mode's diffusivity sums its couplings to the others by the heat flux, and we gave that sum's delta function a Gaussian's standard deviation of 1.2 meV, which is four spacings of the lower half of the modes. The modes have Bose–Einstein statistics, and the structure is frozen at every temperature. Anharmonicity, the long free paths of sound waves, any electrons' heat and a film's interfaces are left out.", "known_error": "It usually reads low, and it failed its check on films. For about 55 bulk oxide glasses at room temperature, it gave a median 0.8 of the measured value, and 0.65 to 1.1 for eight in ten. About a quarter of those were measured as diffusivities, which we multiplied by our own heat capacities. For 19 oxide and nitride films the median was 0.8 too, but that range was 0.5 to 1.6, and it predicted the changes between one laboratory's films no better than assuming none. In–Zn and In–Ga–Zn oxides read 0.45 to 0.75, and no oxide of Hf or Zr could be checked. Other temperatures are nearly unchecked, and the cold values can be much lower still, as Si₃N₄'s was at 100 K.", "at_300_k_w_per_m_k": 0.807, "along_x_y_and_z_at_300_k_w_per_m_k": [0.792, 0.831, 0.798], "by_temperature_w_per_m_k": {"100 K": 0.415, "150 K": 0.566, "200 K": 0.672, "250 K": 0.749, "300 K": 0.807, "400 K": 0.887, "500 K": 0.936, "600 K": 0.967}}, "dielectric_response": {"method": "Perturbation theory in r²SCAN+rVV10 by our DFT code, on a shifted 2×2×2 mesh, with the ions' part from the harmonic modes at Γ. One soft mode can dominate that part in a cell.", "known_error": "These weren't themselves checked against measurements. In 356 oxide cells both constants were a median 2% above those of a method in VASP, whose static constant erred by about 25% against measured oxides. That one was 1.6 to 1.8 times too high for five of nine films with much La or Zr, and only 0.4 to 0.6 of the four highest measured constants, those of Nb₂O₅, SrTa₂O₆, LaLuO₃ and a bismuth borate.", "electronic_dielectric_constant": 3.44, "static_dielectric_constant": 10.8, "mean_born_charges_e": {"Nb": 5.81, "O": -2.16, "Si": 3.91, "Ti": 4.46}}, "run_times": ["r²SCAN+rVV10 relaxation, perturbation theory with a field and Allen–Feldman sums in our DFT code (104 atoms): 706 s on 16 vCPUs (AMD EPYC)."]}